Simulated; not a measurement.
{"material": "amorphous Ge₇₈Pb₂₂ oxide", "nominal_atomic_percent": {"Ge": 28.06, "O": 64.03, "Pb": 7.91}, "how_its_cells_were_made": "The learned potential PET-MAD-S 1.6 cooled 6 melts of about 100 atoms (starting temperature 3300 to 3700 K) at 73 to 82 K/ps, with its pressure corrected to DFT's, to 45% of their starting temperature, and then to 300 K in a few ps. VASP, in r²SCAN+rVV10 without spin, then relaxed each glass's atoms and volume at 0 K. Springs kept the hot anions from pairing. So fast a quench leaves more disorder than a real glass has, and the composition may really crystallise or unmix.", "cell": "Number 2 of 6. One cell's values scatter about the glass's.", "atoms_in_the_cell": {"Ge": 28, "O": 64, "Pb": 8}, "structure": {"method": "A learned potential's quench, last relaxed in r²SCAN+rVV10 by our DFT code.", "cubic_cell_side_angstrom": 11.672, "positions_angstrom": {"Ge": [[1.0, 4.91, 4.39], [6.77, 1.87, 11.56], [7.09, 5.04, 11.35], [7.17, 9.48, 2.2], [9.21, 7.93, 2.07], [5.57, 2.04, 4.91], [11.44, 8.28, 11.42], [2.47, 9.77, 7.73], [9.44, 4.92, 1.72], [1.64, 7.76, 5.57], [1.28, 2.72, 8.63], [10.52, 10.29, 9.05], [4.54, 6.53, 5.4], [3.99, 3.85, 7.11], [10.61, 2.05, 2.07], [4.38, 8.95, 1.01], [7.89, 1.0, 2.67], [1.17, 0.69, 3.58], [4.07, 4.39, 3.33], [1.63, 10.52, 1.22], [5.22, 9.32, 9.51], [7.94, 5.54, 8.58], [4.16, 6.58, 10.88], [1.35, 11.65, 10.12], [6.78, 2.92, 7.72], [11.3, 2.13, 5.91], [6.61, 7.4, 7.55], [7.54, 0.04, 9.19]], "O": [[7.18, 1.26, 7.94], [8.89, 10.79, 8.61], [5.53, 8.9, 2.37], [1.06, 9.42, 0.04], [5.96, 11.03, 9.34], [2.7, 4.44, 4.43], [4.03, 5.56, 6.76], [7.29, 1.81, 4.09], [7.73, 4.94, 1.27], [9.73, 3.48, 2.72], [4.93, 2.81, 3.43], [4.25, 7.77, 9.6], [0.52, 2.15, 2.85], [0.42, 5.34, 2.84], [5.17, 5.58, 4.07], [0.85, 6.21, 5.61], [6.2, 5.87, 8.39], [11.28, 11.66, 9.92], [0.49, 3.79, 9.73], [5.18, 3.32, 8.35], [5.76, 6.1, 11.41], [10.95, 1.93, 0.41], [5.18, 9.64, 11.3], [3.67, 4.4, 1.67], [2.56, 10.98, 6.49], [9.63, 0.75, 2.79], [5.35, 0.38, 5.41], [9.38, 6.34, 2.76], [3.2, 10.02, 1.8], [0.84, 9.06, 4.81], [0.62, 11.01, 2.56], [2.88, 0.67, 3.61], [0.07, 3.7, 5.29], [10.41, 8.92, 10.15], [11.36, 9.94, 7.59], [0.14, 1.95, 7.57], [0.52, 6.79, 11.02], [7.94, 0.89, 10.66], [4.23, 9.79, 8.06], [2.41, 3.78, 7.84], [5.81, 7.61, 6.01], [7.0, 11.22, 2.26], [1.95, 10.2, 9.35], [6.85, 3.42, 10.68], [8.35, 6.83, 7.43], [8.48, 8.98, 3.33], [10.45, 4.79, 0.35], [1.99, 8.14, 7.29], [3.02, 5.39, 10.4], [3.26, 7.58, 4.83], [4.05, 2.57, 5.93], [3.61, 7.43, 0.69], [9.6, 2.01, 5.8], [0.31, 0.64, 5.13], [7.7, 2.12, 1.34], [8.38, 5.65, 10.26], [5.18, 1.33, 0.08], [8.23, 3.9, 8.0], [1.91, 0.21, 0.1], [7.95, 8.49, 0.92], [6.56, 3.18, 5.99], [2.14, 1.37, 9.37], [6.69, 8.68, 8.69], [10.74, 8.31, 1.37]], "Pb": [[3.53, 2.02, 1.33], [4.39, 0.51, 7.63], [8.63, 3.75, 4.93], [10.07, 3.09, 10.45], [10.71, 10.16, 5.48], [1.2, 4.92, 0.73], [1.41, 6.04, 8.99], [3.87, 10.51, 4.53]]}}, "density": {"method": "The volume that VASP's r²SCAN+rVV10 gave after the learned potential's quench.", "known_error": "It was 4% from the measured density (root mean square) in 45 oxide glasses and dense films.", "g_per_cm3": 4.92}, "thermal_conductivity": {"method": "Calculated by the harmonic theory of Allen and Feldman, in r²SCAN+rVV10 without spin, by our plane-wave PAW DFT code. That relaxed the cell's atoms again at its volume, to 0.003 eV/Å, and found its force constants by perturbation theory, at 500 eV and Γ. They were interpolated to 4×4×4 wavevectors, with the long-ranged forces of the Born charges. A mode's diffusivity sums its couplings to the others by the heat flux, and we gave that sum's delta function a Gaussian's standard deviation of 1 meV, which is four spacings of the lower half of the modes. The modes have Bose–Einstein statistics, and the structure is frozen at every temperature. Anharmonicity, the long free paths of sound waves, any electrons' heat and a film's interfaces are left out.", "known_error": "It usually reads low, and it failed its check on films. For about 55 bulk oxide glasses at room temperature, it gave a median 0.8 of the measured value, and 0.65 to 1.1 for eight in ten. About a quarter of those were measured as diffusivities, which we multiplied by our own heat capacities. For 19 oxide and nitride films the median was 0.8 too, but that range was 0.5 to 1.6, and it predicted the changes between one laboratory's films no better than assuming none. In–Zn and In–Ga–Zn oxides read 0.45 to 0.75, and no oxide of Hf or Zr could be checked. Other temperatures are nearly unchecked, and the cold values can be much lower still, as Si₃N₄'s was at 100 K.", "at_300_k_w_per_m_k": 0.428, "along_x_y_and_z_at_300_k_w_per_m_k": [0.41, 0.47, 0.404], "by_temperature_w_per_m_k": {"100 K": 0.266, "150 K": 0.335, "200 K": 0.377, "250 K": 0.407, "300 K": 0.428, "400 K": 0.456, "500 K": 0.472, "600 K": 0.483}}, "dielectric_response": {"method": "Perturbation theory in r²SCAN+rVV10 by our DFT code, on a shifted 2×2×2 mesh, with the ions' part from the harmonic modes at Γ. One soft mode can dominate that part in a cell.", "known_error": "These weren't themselves checked against measurements. In 356 oxide cells both constants were a median 2% above those of a method in VASP, whose static constant erred by about 25% against measured oxides. That one was 1.6 to 1.8 times too high for five of nine films with much La or Zr, and only 0.4 to 0.6 of the four highest measured constants, those of Nb₂O₅, SrTa₂O₆, LaLuO₃ and a bismuth borate.", "electronic_dielectric_constant": 3.16, "static_dielectric_constant": 8.43, "mean_born_charges_e": {"Ge": 3.34, "O": -1.81, "Pb": 2.77}}, "run_times": ["r²SCAN+rVV10 relaxation, perturbation theory with a field and Allen–Feldman sums in our DFT code (100 atoms): 967 s on 16 vCPUs (Intel Xeon)."]}